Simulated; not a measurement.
{"formula": "ZnMoO4", "space_group": "C2/m", "property": "elastic stiffness", "method": {"name": "r²SCAN, from the stresses under small strains with the atoms relaxed, at 0 K", "program": "dft", "known_error": "In our tests of r²SCAN on semiconductors and insulators without moments, the bulk modulus was typically 6% from the measured one (167 crystals), and the shear modulus 4%, mostly too high (57)."}, "notes": ["The remaining notes are on the crystal's structure and ground state.", "In a wide-gap oxide of Ti, V, Nb, Ta, Mo or W, the gap in r²SCAN is typically 0 to 15% below the measured edge of absorption, by our tests."], "caution": "Some of these results are doubtful; see the notes after them.", "values": {"bulk_modulus_GPa": null, "shear_modulus_GPa": null, "young_modulus_GPa": null, "poisson_ratio": null, "elastically_stable": null, "elastic_constants_GPa": null, "density_g_per_cm3": 4.66}, "measured": ["Measured on ZnMoO4 (P-1): density 4.34 g/cm³."], "structure": {"cell": {"a": 10.301, "b": 9.296, "c": 7.025, "beta": 107.1}, "sites": [["Zn", "4g", 0, 0.1811, 0], ["Zn", "4i", 0.2025, 0, 0.3574], ["Mo", "4h", 0, 0.2496, 0.5], ["Mo", "4i", 0.2695, 0, 0.904], ["O", "4i", 0.141, 0, 0.0393], ["O", "4i", 0.1982, 0, 0.6435], ["O", "8j", 0.0414, 0.1526, 0.3026], ["O", "8j", 0.1347, 0.3444, 0.029], ["O", "8j", 0.1418, 0.3553, 0.6091]], "relaxed_in": "r²SCAN", "starting_structure": "a guess, made by putting other elements into another crystal's structure, and relaxing or resizing it with learned potentials"}, "ground_state": {"method": "r²SCAN", "program": "dft", "energy_above_hull_meV_per_atom": 14, "magnetic_order": "none"}, "notes_on_the_results": {"notes": ["A strain of about 1% moves atoms by up to 0.15 Å, too far for the stresses to be taken as linear in it, so there are no reliable elastic constants. The crystal is very soft along that motion, or unstable. Atoms of the site O2, counting that element's sites in the structure's order, move furthest, one of them roughly along b, under the strain ε₂ = −1%, ε₄ = +1.5% (x along a and y in the plane of a and b).", "A linear fit to the stresses all the same gives, in GPa, C₁₁ = 162, C₁₂ = 78.9, C₁₃ = 89.5, C₂₂ = 139, C₂₃ = 81.5, C₃₃ = 179, C₄₄ = 3.4, C₅₅ = 30.1, C₆₆ = 32.7, C₁₅ = −16.9, C₂₅ = −9.2, C₃₅ = −15.3, C₄₆ = −17.9 (atoms relaxed under strains of about 1%, x along a and y in the plane of a and b). By those the crystal would be mechanically unstable, but such a fit can't show that it is. These numbers may be far off, and don't count as results.", "The remaining notes are on the crystal's structure and ground state.", "The crystal lies 14 meV per atom above another structure of this formula, one from the Materials Project in space group P2/c.", "Another structure of this formula, a measured one (COD 1528282) in space group P-1, lies 13 meV per atom below the crystal."]}, "run_times": {"this_property": ["r²SCAN relaxation in a fixed cell for the elastic constants, 8 runs (24 atoms, 60 k-points): from 17 s (5 steps) to 32 s (7 steps) on 16 vCPUs (AMD EPYC), summing to 3.2 min."]}}